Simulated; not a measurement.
{"formula": "Sr4Ag3Al", "space_group": "Pmm2", "property": "orbital make-up of the electronic states", "method": {"name": "r²SCAN, with Löwdin's projections of the states", "program": "our DFT code", "known_error": "In our tests on 61 crystals, our DFT code and VASP agreed within 0.05 eV on a centre and 1 point on a share nine times in ten, but another choice of orbitals often changes a share by 10 to 60% of itself, and typically moves a centre by 0.1 eV, or by 0.3 for an early metal's d and 0.7 for a metal's p."}, "notes": ["Our DFT code projects the states on free atoms' orbitals, made orthogonal by Löwdin's method, and our own script averages over energy, so counts and shares are approximate.", "A shell's centre is the mean energy of the middle 80% of its filled states, over all its element's atoms, and its marks are the means around their 10% and 90% points. Its count includes its share of the bonds, so a formally empty shell has one too.", "Energies are from the Fermi level, and states are counted down to −12 eV, or −17 for Al 3p. A shell may have gaps between its marks, so its centre is a mean and needn't be a level. Weight in a distant band can pull a mark far out, and the centre too.", "Densities of states are of both spins, and are converged to about 5%, except beside narrow peaks and in dips. Those at the Fermi level are averaged over about 0.1 eV, so beside a steep edge they take in its tail.", "The rest of the states lies in shells that aren't named, such as most elements' outer s, or in no orbital, as between the atoms. Most metals' empty p shells aren't projected on, so their neighbours' counts and shares take in part of that weight.", "The empty d shell of Sr is projected on for the shares, and not for the counts.", "The d shell of Sr is wide enough to take in part of the neighbours' states, so its weight at the Fermi level can be too high."], "structure": {"cell": {"a": 4.53, "b": 4.75, "c": 11.984}, "sites": [["Sr", "1a", 0, 0, 0], ["Sr", "1b", 0, 0.5, 0.2882], ["Sr", "1c", 0.5, 0, 0.5034], ["Sr", "1d", 0.5, 0.5, 0.7833], ["Ag", "1a", 0, 0, 0.7087], ["Ag", "1b", 0, 0.5, 0.576], ["Ag", "1c", 0.5, 0, 0.1973], ["Al", "1d", 0.5, 0.5, 0.0838]], "relaxed_in": "r²SCAN", "starting_structure": "a calculated one from the Alexandria database"}, "values": {"filled_shells": {"Ag 4d": {"electrons_per_atom": 9.9, "centre_eV": -5.06, "lower_mark_eV": -5.6, "upper_mark_eV": -4.5}, "Al 3p": {"electrons_per_atom": 3.1, "centre_eV": -1.34, "lower_mark_eV": -3.7, "upper_mark_eV": -0.2}}, "states_at_the_fermi_level_per_eV_per_atom": 0.75, "mean_states_per_eV_per_atom_in_ranges_from_the_fermi_level": {"−1.5 to 0 eV": 0.47, "−0.3 to 0 eV": 0.56, "0 to 0.3 eV": 0.76, "0 to 1.5 eV": 0.87}, "shares_at_the_fermi_level_percent": {"Sr 4d": 49, "Al 3p": 22, "Ag 4d": 2, "the rest": 27}, "states_at_the_fermi_level_per_eV_per_atom_of_its_element": {"Sr 4d": 0.74, "Ag 4d": 0.038, "Al 3p": 1.34}}, "ground_state": {"method": "r²SCAN", "program": "our DFT code", "energy_above_hull_meV_per_atom": 36, "magnetic_order": "none"}, "notes_on_the_results": {"notes": ["Within 1.5 eV of the Fermi level the density of states, per eV and atom and averaged over about 0.1 eV, is highest (1.02) at +1.20 eV. Within 1.5 eV of the Fermi level it is lowest (0.21) at the lower end of that range."]}, "run_times": {"this_property": ["Our DFT code, r²SCAN single point with density of states, 4 runs (8 atoms, 1,260-point k-mesh for the density of states, spin-polarised): from 1.8 min (192 k-points) to 2.9 min (660 k-points) on 16 vCPUs (AMD EPYC), summing to 9.3 min.", "Of these, the runs added for the analysis of the shells (methods run: r²SCAN) used 76 vCPU-minutes.", "Of these, the runs added for the analysis of the Fermi level (methods run: r²SCAN) used 73 vCPU-minutes.", "A calculation may also rest on runs that weren't added for it."]}}